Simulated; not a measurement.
{"material": "amorphous SiO₂/largely crystalline HfO₂ with an oxide layer of Bi, at 3.6×10¹⁴ cations/cm²", "family": "thinner and thicker dipole layers between amorphous silica and largely crystalline hafnia", "design": {"dopant": "Bi", "codopant": null, "share": 50, "cations": 4}, "added_cations_1e14_per_cm2": {"Bi": 3.63}, "method": "Learned potentials made this structure. NEP89 quenched the two films, and PET-MAD relaxed them, and then, with every mass set to 25 u, melted the middle of the stack at 5000 K, held it at 3200 K for 4.5 ps, cooled it to 1400 K in 9 ps and then to 100 K, and relaxed it. r²SCAN at 500 eV (PAW, Γ point, dipole correction) then relaxed it for up to 12 steps, towards 0.12 eV/Å. Atoms tagged 0 stayed where the potentials put them, and those tagged 2 moved as one body. The undoped stacks' and crystalline oxides' values were calculated beforehand in the DFT code, with the same PAW files. A threshold shift is the vacuum step of a blank, which is the same stack with a layer of HfO₂, less this stack's. The blank's layer has as many cations as this one. What HSE06 adds to the blank is taken from a blank with eight. No cell was tested for whether bonds still join the silica to the hafnia.", "check_against_measurements": "At this dose the method failed its check. With La, Al and Y, mean shifts from the blank were 0.165 V off, where predicting no shift gives 0.166, though the three came out in the measured order. From the stack with no layer, which wasn't the check's zero, they were 0.05 V off. The measured values were interpolated or scaled from other doses, and the other elements and quantities are unchecked at this one. No measured shift was compared for Bi.", "limits": "There is no silicon channel, gate metal or fixed charge, and the layer was put at the interface by hand. The potentials have no explicit long-range electrostatics. PET-MAD's energies favour large dipoles more than r²SCAN's do, so it probably exaggerates differences between layers. The slab's free faces can set its gap. The melt's height is fixed by an assumed volume for each oxide, which the added thickness mostly repeats.", "note": "This is one small glass. Its step scatters from glass to glass by 0.6 to 1.2 V, depending on the layer, so only the mean of many is a prediction. A state's shares are as the DFT code divides it among the atoms, and another division would give other shares.", "zero_of_the_shifts": "The blank only adds HfO₂ to HfO₂, which should shift nothing, yet its vacuum step lies 0.21 ± 0.05 V from that of the stack with no layer, for an unknown cause. So the zero of these shifts is unsure by about that much, and those from the blank were mostly more negative than the measured ones.", "threshold_shift_of_all_cells_V": {"mean": -0.483, "standard_error": 0.069, "cells": 128, "mean_from_the_stack_with_no_layer": -0.269}, "r2SCAN": {"vacuum_step_hafnia_less_silica_eV": -1.531, "slab_gap_eV": 3.772, "highest_filled_state_shares": {"O": 0.83, "Si": 0.02, "Hf": 0.02, "Bi": 0.12}, "lowest_empty_state_shares": {"O": 0.42, "Si": 0.03, "Hf": 0.04, "Bi": 0.51}, "threshold_shift_V": -0.715, "largest_force_left_eV_per_angstrom": 0.041, "dopants": {"Bi": {"effective_coordination_number": 3.31, "oxygen_bond_angstrom": 2.182, "share_of_its_oxygens_on_Si": 0.36, "share_of_its_oxygens_on_Hf": 0.71}}, "Si_O_Si_bridges": 40, "oxygens_on_one_Si": 16, "O_O_bonds": 0}, "structure_from_the_learned_potentials": {"cell_angstrom": [10.5, 10.5, 28.0], "elements": "O O O O Si Si O Si Si Si Si O O Si O O O O Si O O O Si O O O Si Si O Si Si Si Si O O O O Si O O O Si O Si O O O O Si O O O O O O Si Si O Si O O O O O Si O O O O Si O O Hf O O O O O O O O O O O O O O Hf O Hf O Hf O O Hf O O O O O Hf Hf O Hf O O O O O Hf O Hf Hf Hf O Hf O Hf O Hf O O O O O O Hf Hf Hf O Hf O O O Hf Hf Hf O O O O Hf Hf O Bi O Bi O Bi O O O O Bi", "tags": "1110011010111111010010010010010001010111011110111000001101001110101001011121111211222112221122121211212122222221122212121212111222121121211211121111111111", "positions_angstrom": [[1.902, 3.033, 10.449], [2.496, 2.562, 15.818], [9.027, 0.65, 11.394], [1.158, 9.436, 7.266], [10.282, 9.322, 8.073], [5.069, 1.466, 12.945], [3.249, 8.965, 12.301], [3.871, 9.848, 6.581], [8.085, 1.022, 12.701], [7.702, 5.45, 6.532], [3.835, 0.192, 9.453], [4.506, 7.136, 10.919], [10.289, 9.451, 9.667], [1.999, 5.401, 12.836], [1.126, 8.624, 15.58], [7.931, 10.08, 13.512], [6.388, 6.367, 6.333], [2.472, 0.516, 10.268], [8.786, 3.986, 8.925], [4.925, 8.612, 6.411], [10.314, 4.393, 9.373], [4.45, 1.598, 8.902], [5.206, 7.167, 7.094], [8.679, 5.285, 12.402], [5.641, 7.363, 8.659], [8.546, 9.056, 5.493], [1.79, 5.886, 17.944], [4.771, 2.083, 7.389], [7.656, 3.997, 5.798], [1.344, 4.472, 9.944], [1.164, 9.407, 5.655], [3.706, 4.853, 7.989], [9.131, 0.048, 5.896], [4.786, 4.983, 9.235], [3.899, 6.18, 7.053], [7.997, 3.719, 10.328], [9.299, 10.493, 7.525], [7.436, 4.799, 11.42], [5.831, 8.708, 12.553], [5.078, 3.783, 16.175], [9.624, 7.906, 7.612], [7.454, 8.738, 12.721], [3.507, 4.913, 13.126], [8.403, 5.982, 13.834], [4.839, 9.809, 10.375], [0.422, 7.996, 5.246], [3.976, 1.877, 11.828], [6.889, 6.072, 10.569], [5.461, 6.331, 9.874], [3.931, 3.467, 7.157], [6.352, 2.299, 7.257], [4.395, 0.877, 6.346], [0.125, 0.099, 5.189], [2.744, 9.601, 5.396], [0.934, 4.602, 13.824], [2.427, 1.774, 11.302], [9.46, 7.758, 5.976], [1.844, 6.894, 13.527], [7.792, 2.586, 6.603], [8.871, 6.288, 5.756], [6.211, 4.379, 12.349], [7.251, 5.209, 14.683], [6.514, 1.267, 12.257], [8.246, 1.367, 5.613], [4.578, 8.654, 11.488], [8.867, 2.793, 7.814], [0.115, 9.108, 12.204], [2.251, 5.004, 8.688], [7.91, 5.144, 8.138], [9.565, 9.629, 11.1], [3.472, 9.816, 8.168], [8.223, 8.692, 11.287], [1.522, 2.716, 17.606], [2.183, 5.561, 16.41], [1.402, 9.455, 22.808], [2.997, 9.441, 19.134], [0.966, 4.626, 18.491], [4.514, 0.435, 14.12], [8.786, 5.943, 19.18], [6.644, 5.957, 22.811], [0.279, 9.405, 18.738], [5.182, 2.668, 14.038], [1.716, 7.704, 20.991], [9.46, 9.46, 22.758], [9.456, 5.964, 22.766], [3.422, 8.049, 16.982], [8.055, 2.582, 19.096], [5.497, 0.707, 22.38], [4.247, 4.214, 20.798], [8.089, 5.96, 21.289], [2.952, 6.227, 19.03], [4.425, 7.712, 18.675], [4.246, 0.707, 20.793], [6.972, 4.209, 20.995], [6.89, 6.447, 16.388], [6.971, 0.708, 20.995], [5.744, 6.412, 18.008], [4.202, 5.967, 22.756], [7.664, 4.662, 17.266], [8.494, 0.537, 17.054], [5.5, 4.208, 22.383], [4.246, 0.563, 18.676], [6.97, 7.709, 20.998], [5.246, 4.675, 14.073], [1.72, 0.707, 20.991], [9.499, 0.708, 20.805], [9.458, 2.458, 22.76], [6.645, 9.459, 22.811], [1.717, 4.211, 20.986], [2.834, 9.456, 21.275], [4.203, 9.46, 22.748], [9.717, 0.67, 18.617], [1.771, 9.432, 17.324], [0.254, 0.706, 22.386], [9.498, 4.211, 20.806], [5.496, 7.708, 22.384], [5.611, 1.435, 17.41], [0.255, 4.207, 22.387], [8.233, 7.852, 17.144], [0.252, 7.706, 22.389], [8.285, 9.46, 19.166], [1.401, 5.953, 22.809], [5.586, 9.445, 18.665], [1.401, 2.46, 22.802], [5.158, 6.439, 15.168], [3.416, 0.196, 16.828], [4.32, 1.85, 15.749], [2.837, 5.958, 21.278], [8.087, 9.459, 21.287], [4.204, 2.459, 22.747], [9.348, 4.051, 18.499], [6.645, 2.458, 22.807], [1.478, 1.422, 12.561], [0.861, 0.79, 17.244], [8.089, 2.458, 21.286], [9.514, 7.76, 18.729], [2.836, 2.46, 21.273], [3.081, 2.253, 18.924], [8.725, 2.199, 13.567], [9.499, 7.705, 20.805], [9.553, 6.185, 14.942], [0.937, 6.64, 15.256], [7.18, 9.667, 17.398], [4.246, 7.707, 20.795], [4.357, 8.392, 15.006], [7.801, 7.476, 13.644], [5.998, 3.689, 18.14], [0.717, 7.124, 17.719], [0.155, 2.708, 14.54], [6.19, 8.651, 15.965], [1.519, 5.411, 11.272], [10.254, 3.425, 16.6], [0.097, 2.407, 19.046], [1.648, 9.832, 13.337]]}, "structure_after_r2SCAN": {"cell_angstrom": [10.5, 10.5, 28.0], "elements": "O O O O Si Si O Si Si Si Si O O Si O O O O Si O O O Si O O O Si Si O Si Si Si Si O O O O Si O O O Si O Si O O O O Si O O O O O O Si Si O Si O O O O O Si O O O O Si O O Hf O O O O O O O O O O O O O O Hf O Hf O Hf O O Hf O O O O O Hf Hf O Hf O O O O O Hf O Hf Hf Hf O Hf O Hf O Hf O O O O O O Hf Hf Hf O Hf O O O Hf Hf Hf O O O O Hf Hf O Bi O Bi O Bi O O O O Bi", "tags": "1110011010111111010010010010010001010111011110111000001101001110101001011121111211222112221122121211212122222221122212121212111222121121211211121111111111", "positions_angstrom": [[1.814, 3.053, 10.455], [2.285, 2.388, 15.686], [8.915, 0.585, 11.379], [1.158, 9.436, 7.266], [10.282, 9.322, 8.073], [4.936, 1.351, 12.861], [3.069, 8.918, 12.144], [3.871, 9.848, 6.581], [7.943, 0.937, 12.663], [7.702, 5.45, 6.532], [3.795, 0.212, 9.441], [4.414, 7.106, 10.857], [10.24, 9.426, 9.673], [1.97, 5.387, 12.786], [0.906, 8.504, 15.461], [7.788, 10.0, 13.48], [6.388, 6.367, 6.333], [2.384, 0.537, 10.166], [8.786, 3.986, 8.925], [4.925, 8.612, 6.411], [10.292, 4.429, 9.367], [4.45, 1.598, 8.902], [5.206, 7.167, 7.094], [8.583, 5.191, 12.402], [5.641, 7.363, 8.659], [8.546, 9.056, 5.493], [1.532, 5.715, 17.856], [4.771, 2.083, 7.389], [7.656, 3.997, 5.798], [1.319, 4.5, 9.924], [1.164, 9.407, 5.655], [3.706, 4.853, 7.989], [9.131, 0.048, 5.896], [4.794, 4.962, 9.217], [3.899, 6.18, 7.053], [7.97, 3.681, 10.3], [9.299, 10.493, 7.525], [7.36, 4.719, 11.397], [5.692, 8.636, 12.52], [4.875, 3.582, 16.115], [9.624, 7.906, 7.612], [7.318, 8.667, 12.67], [3.428, 4.765, 13.039], [8.263, 5.914, 13.807], [4.771, 9.824, 10.386], [0.422, 7.996, 5.246], [3.858, 1.843, 11.771], [6.822, 6.034, 10.608], [5.429, 6.32, 9.86], [3.931, 3.467, 7.157], [6.352, 2.299, 7.257], [4.395, 0.877, 6.346], [0.125, 0.099, 5.189], [2.744, 9.601, 5.396], [0.834, 4.652, 13.746], [2.311, 1.749, 11.245], [9.46, 7.758, 5.976], [1.92, 6.847, 13.552], [7.792, 2.586, 6.603], [8.871, 6.288, 5.756], [6.134, 4.238, 12.294], [7.103, 5.13, 14.636], [6.382, 1.153, 12.182], [8.246, 1.367, 5.613], [4.455, 8.624, 11.432], [8.867, 2.793, 7.814], [-0.022, 9.045, 12.221], [2.251, 5.004, 8.688], [7.91, 5.144, 8.138], [9.461, 9.567, 11.081], [3.472, 9.816, 8.168], [8.106, 8.64, 11.245], [1.293, 2.559, 17.484], [1.983, 5.353, 16.351], [1.147, 9.294, 22.69], [2.741, 9.279, 19.012], [0.706, 4.467, 18.412], [4.303, 0.315, 13.994], [8.546, 5.79, 19.058], [6.389, 5.796, 22.692], [0.033, 9.237, 18.602], [5.086, 2.51, 13.989], [1.461, 7.543, 20.873], [9.204, 9.299, 22.64], [9.201, 5.803, 22.647], [3.174, 7.879, 16.864], [7.812, 2.42, 18.98], [5.242, 0.546, 22.261], [3.992, 4.053, 20.68], [7.834, 5.799, 21.17], [2.682, 6.08, 18.938], [4.168, 7.545, 18.569], [3.991, 0.546, 20.674], [6.717, 4.048, 20.877], [6.663, 6.32, 16.354], [6.716, 0.547, 20.876], [5.48, 6.221, 17.941], [3.947, 5.806, 22.638], [7.423, 4.49, 17.181], [8.273, 0.387, 16.94], [5.246, 4.047, 22.264], [4.001, 0.38, 18.562], [6.716, 7.548, 20.879], [5.148, 4.505, 14.008], [1.465, 0.546, 20.872], [9.244, 0.547, 20.686], [9.203, 2.297, 22.641], [6.39, 9.298, 22.692], [1.462, 4.05, 20.867], [2.579, 9.295, 21.156], [3.948, 9.298, 22.629], [9.479, 0.51, 18.496], [1.524, 9.294, 17.196], [-0.001, 0.545, 22.267], [9.243, 4.05, 20.687], [5.241, 7.547, 22.265], [5.43, 1.156, 17.295], [-0.0, 4.046, 22.268], [7.972, 7.728, 17.057], [-0.003, 7.544, 22.271], [8.03, 9.322, 19.05], [1.146, 5.792, 22.691], [5.328, 9.257, 18.598], [1.146, 2.299, 22.684], [4.951, 6.265, 15.099], [3.18, 0.037, 16.713], [4.114, 1.674, 15.642], [2.582, 5.797, 21.159], [7.832, 9.298, 21.168], [3.949, 2.298, 22.628], [9.114, 3.899, 18.382], [6.39, 2.297, 22.688], [1.347, 1.354, 12.477], [0.625, 0.646, 17.125], [7.834, 2.297, 21.167], [9.262, 7.611, 18.606], [2.581, 2.299, 21.154], [2.85, 2.093, 18.792], [8.547, 2.122, 13.544], [9.244, 7.544, 20.686], [9.411, 6.1, 14.912], [0.809, 6.498, 15.177], [6.894, 9.586, 17.304], [3.991, 7.546, 20.676], [4.128, 8.188, 14.906], [7.657, 7.394, 13.584], [5.784, 3.493, 18.065], [0.466, 6.946, 17.579], [0.004, 2.696, 14.398], [5.936, 8.491, 15.91], [1.485, 5.462, 11.233], [10.053, 3.299, 16.462], [-0.144, 2.251, 18.913], [1.552, 9.784, 13.287]]}, "run_times": ["melt and quench of 2 cells with the learned potential PET-MAD, 64 runs (154 atoms): 1,754 to 5,091 s each on 4 vCPUs (AMD EPYC, Intel Xeon).", "r²SCAN relaxation, 128 runs (154 atoms): 95 to 1,143 s each on 16 vCPUs (AMD EPYC, Intel Xeon).", "HSE06 single point, 4 runs (154 atoms): 344 to 1,081 s each on 16 vCPUs (AMD EPYC, Intel Xeon)."]}